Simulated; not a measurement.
{"formula": "Sr4MnN4", "space_group": "P-1", "property": "magnetic ground state among collinear orders", "method": {"name": "r²SCAN", "program": "dft", "known_error": "On insulators without a U in our tests, it told rightly whether a magnet has a net moment or is an antiferromagnet in 124 of 135, missed measured ordered moments by 0.4 μB on average, and gave an order to 9 of 22 that really have none. Its competing phases and elements may have used any of our builds. Put on one zero, their energies agreed within 0.13 meV per atom in nine of ten, but about one magnetic run in fifty ended in another state."}, "notes": ["The moments are spins alone, and a site's is that within a sphere whose radius is about 0.4 of its atom's shortest bond."], "caution": "Some of these results are doubtful; see the notes after them.", "values": {"magnetic_order": "antiferromagnetic", "kind_of_order_is_decided_in_this_method": true, "net_moment_μB_per_formula_unit": 0.0, "site_moments_μB": {"Mn": [1.45, -1.45]}, "list_of_orders": [{"order": "the ground state's order (spins opposed in all of the Mn–Mn pairs at 5.00 Å, none at 5.28 Å and none at 5.52 Å)", "energy_meV_per_magnetic_atom": -57}, {"order": "spins opposed in none of the Mn–Mn pairs at 5.00 Å, all at 5.28 Å and all at 5.52 Å", "energy_meV_per_magnetic_atom": -46}, {"order": "spins opposed in all of the Mn–Mn pairs at 5.00 Å, all at 5.28 Å and all at 5.52 Å", "energy_meV_per_magnetic_atom": -46}, {"order": "spins opposed in none of the Mn–Mn pairs at 5.00 Å, all at 5.28 Å and none at 5.52 Å", "energy_meV_per_magnetic_atom": -35}, {"order": "parallel spins", "energy_meV_per_magnetic_atom": 0}]}, "structure": {"cell": {"a": 6.16, "b": 6.501, "c": 9.274, "alpha": 108.36, "beta": 100, "gamma": 93.36}, "sites": [["Sr", "2i", 0.2333, 0.4786, 0.3633], ["Sr", "2i", 0.268, 0.3365, 0.8735], ["Sr", "2i", 0.2617, 0.9675, 0.0871], ["Sr", "2i", 0.2406, 0.0662, 0.4834], ["Mn", "2i", 0.2879, 0.7222, 0.7305], ["N", "2i", 0.0702, 0.8902, 0.7778], ["N", "2i", 0.1853, 0.4414, 0.6299], ["N", "2i", 0.4663, 0.7172, 0.9018], ["N", "2i", 0.4567, 0.8251, 0.6216]], "relaxed_in": "r²SCAN", "starting_structure": "a calculated one from the Materials Project"}, "ground_state": {"method": "r²SCAN", "program": "dft", "energy_above_hull_meV_per_atom": 78}, "notes_on_the_results": {"notes": ["By their coarse meshes of k-points, the list's energies can be several meV off.", "The crystal's relaxation moved far from the starting structure.", "Another structure of this formula, one from the Materials Project in space group Pnma, lies 32 meV per atom below the crystal.", "Spins are opposed in all of the Mn–Mn pairs at 5.00 Å and in none at 5.28 Å. The spins form (100) layers 2.5 to 3.5 Å apart, two up and two down.", "This is the lowest state found from 30 collinear starts. The list's distances and energies, per Mn, are from rougher runs with fewer k-points, on one structure close to the final one. With the two compared states relaxed and with the full k-points, this state lies 42 meV per Mn below parallel spins. The list leaves out further states, from +12.0 up. In the list, the state at 0 is a metal.", "Without a U, the gap in r²SCAN of a compound with moments on an open d shell can be several times too narrow."]}}